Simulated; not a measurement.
{"formula": "Ti4CrGe3", "space_group": "I4/mcm", "property": "relaxed structure and formation energy", "method": {"name": "r²SCAN", "program": "dft", "known_error": "On magnetic metals in our tests, it missed measured formation enthalpies by 0.08 eV per atom and volumes by 2% on average. Its competing phases and elements may have used any of our builds. Put on one zero, their energies agreed within 0.13 meV per atom in nine of ten, but about one magnetic run in fifty ended in another state."}, "notes": ["A learned potential took the relaxation's first steps, and DFT finished it. No distortion of lower symmetry was looked for, except any that an order of spins or orbitals brings, so the crystal may be unstable against one.", "The hull is built from a list of measured and predicted phases of these elements, in the same method. Most of those were relaxed by a learned potential and then loosely by DFT, which in a few left the potential's cell as it was.", "In our tests the cohesive energies of 22 transition metals missed by 0.4 eV per atom on average, and a compound carries its elements' errors in proportion.", "The states at the Fermi level are averaged over about 0.1 eV.", "A label such as Ge1 counts that element's sites, in the structure's order.", "The formation energy is relative to ω-Ti (lower in r²SCAN than its usual form), antiferromagnetic bcc Cr and diamond Ge.", "Our list of phases has no other structure of this formula, so none was compared.", "r²SCAN puts the magnetic metals Cr, Fe and Co too low in energy beside many of their compounds, so one that has been made can seem unstable, most of all where that element is among its competing phases. In our tests, the formation energies of CoSb, Co₂P, Zr₂Co, HfCo₂, FeGe, FeSi and Cr₃Si lay about 0.1 to 0.2 eV per atom above measured ones, but those of Pt's alloys with Cr or Fe (CrPt₃, FePt, FePt₃ and Fe₃Pt) lay about as far below.", "r²SCAN can give a metal moments that are too large, or that the real one lacks, and can choose the wrong order."], "structure": {"cell": {"a": 9.926, "c": 4.995}, "sites": [["Ti", "16k", 0.0803, 0.2208, 0], ["Cr", "4b", 0, 0.5, 0.25], ["Ge", "4a", 0, 0, 0.25], ["Ge", "8h", 0.1582, 0.6582, 0]], "relaxed_in": "r²SCAN", "before_relaxation": {"source": "a calculated one from the Alexandria database", "space_group": "I4/mcm", "cell": {"a": 9.897, "c": 4.973}, "sites": [["Ti", "16k", 0.0798, 0.2232, 0], ["Cr", "4b", 0, 0.5, 0.25], ["Ge", "4a", 0, 0, 0.25], ["Ge", "8h", 0.1561, 0.6561, 0]]}}, "values": {"formation_energy_eV_per_atom": -0.627, "energy_above_hull_meV_per_atom": 21, "cohesive_energy_eV_per_atom": 4.86, "band_gap_eV": 0.0, "states_at_fermi_level_per_eV_per_atom": 0.56, "unenhanced_sommerfeld_coefficient_mJ_per_K2_per_mol_of_atoms": 1.32, "density_g_per_cm3": 6.23, "volume_Å3_per_atom": 15.38, "magnetic_order": "antiferromagnetic", "kind_of_order_is_decided_in_this_method": true, "net_moment_μB_per_formula_unit": 0.0, "dimensions_of_bonding": 3, "is_polar": false, "nearest_neighbours_Å": {"Cr–Cr": 2.5, "Ge–Ge": 2.5, "Cr–Ge": 2.55, "Ti–Ge": 2.65}, "neighbours": {"Ti": "6 Ge (3 at 2.65, 1 at 2.67 and 2 at 2.88 Å), 7 Ti at 2.79 to 3.30 Å and 2 Cr at 3.14 Å", "Cr": "2 Cr at 2.50 Å, 4 Ge at 2.55 Å and 8 Ti at 3.14 Å", "Ge1": "2 Ge at 2.50 Å and 8 Ti at 2.65 Å", "Ge2": "2 Cr at 2.55 Å and 8 Ti (2 at 2.65, 2 at 2.67 and 4 at 2.88 Å)"}, "lowest_mixture_of_other_formulas": [{"formula": "Ti5Ge4", "space_group": "Pnma", "share_of_atoms": 0.675, "formation_energy_eV_per_atom": -0.737, "structure_is_from": "the Materials Project"}, {"formula": "Ti5Ge3", "space_group": "P6_3/mcm", "share_of_atoms": 0.2, "formation_energy_eV_per_atom": -0.75, "structure_is_from": "the Materials Project"}, {"formula": "Cr", "share_of_atoms": 0.125}], "energy_above_that_mixture_meV_per_atom": 21}, "notes_on_the_results": {"notes": ["The relaxed crystal is itself among the listed phases, one from Alexandria."]}, "run_times": {"relaxation_and_ground_state": ["The learned potential PET-OMat, first guess at the structure, which DFT may not use (16 atoms): 11 s on 4 vCPUs (AMD EPYC).", "r²SCAN single point, 7 runs (spin-polarised): from 22 s (16 atoms, 192 k-points, light settings) to 76 s (16 atoms, 360 k-points) on 4 vCPUs, summing to 5.3 min.", "r²SCAN single point (32 atoms, 96 k-points, spin-polarised, light settings): 5 s on one H100 GPU.", "r²SCAN single point (32 atoms, 96 k-points, spin-polarised, light settings): 2.2 min on 16 vCPUs (Intel Xeon).", "r²SCAN relaxation, 2 runs (16 atoms, 160 k-points, spin-polarised): 72 s (5 steps) and 3.6 min (6 steps) on 4 vCPUs (Intel Xeon).", "r²SCAN relaxation, 2 runs (spin-polarised, 8 steps): 30 s (16 atoms, 160 k-points) and 2.8 min (32 atoms, 72 k-points) on 16 vCPUs.", "r²SCAN single point, 4 runs (16 atoms): from 16 s (180 k-points, light settings) to 48 s (180 k-points, spin-polarised, light settings) on 4 vCPUs, summing to 2.0 min.", "r²SCAN single point, 6 runs (spin-polarised): from 15 s (32 atoms, 90 k-points, light settings) to 38 s (32 atoms, 180 k-points) on 16 vCPUs, summing to 2.5 min.", "r²SCAN single point, 2 runs (16 atoms, spin-polarised, light settings): 1.9 min (192 k-points) and 3.6 min (160 k-points) on 16 vCPUs.", "r²SCAN single point, with its SCF unconverged (16 atoms, 192 k-points, spin-polarised, light settings): 10 min on 4 vCPUs (Intel Xeon).", "r²SCAN relaxation, 3 runs (spin-polarised, 6 steps): from 24 s (16 atoms, 160 k-points) to 36 s (32 atoms, 80 k-points) on 16 vCPUs (AMD EPYC), summing to 91 s.", "r²SCAN single point with band energies (32 atoms, 180 k-points, bands at 118 k-points, spin-polarised): 2.1 min on 16 vCPUs (AMD EPYC).", "Together these used 6.0 vCPU-hours and 5 s of an H100."]}}